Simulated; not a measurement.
{"step": "Al(iPr-amd)I* → Al(iPr-amd)* + I*", "abbreviations": {"iPr-amd": "N,N'-diisopropylacetamidinate, C8H17N2"}, "face": "NiAl(100)", "about": "Part of a network of reactions for the thermal atomic layer deposition of NiAl on itself. The slab was cut from the crystal at rev-vdW-DF2's lattice (a = 2.881 Å), and is 8.6 Å thick, with its lowest 57% of atoms held and Al outermost. In rev-vdW-DF2 its surface energy is 26% above that of the lowest face that was tried, (110), at chemical potentials midway between those of the film's equilibria with its two neighbouring solids. In rev-vdW-DF2's tests of this slab with Cl, CO and an adatom, a finer k-mesh than the energies' moved an energy of adsorption by up to 0.02 eV (1.4%), a wider cell (where the site was the same) by 0.007 eV (0.4%), and more held layers by 0.03 eV (1.9%), where the percentages are of those energies' mean size.", "method": "Plane-wave PAW DFT in our DFT code. rev-vdW-DF2 made the structures and vibrations, from starts that learned potentials proposed, and r²SCAN+rVV10, optB88-vdW and RPBE are single points on those structures. optB88-vdW is close kin to rev-vdW-DF2, so their agreement shows little, and RPBE has no dispersion, so it binds large fragments too weakly. A star marks what is adsorbed. Each fragment is alone in its cell on a clean face, where a film that grows is crowded and rough. Energies are electronic, with no zero-point energy unless they say so. The slab is Al72Ni54, with its lowest 72 atoms held, in a cell of 1.49 nm² by 27.5 Å, with a dipole correction. Its k-mesh is 2×2 shifted for structures and 3×3 shifted for energies, which are extrapolated from a Gaussian smearing of 0.2 eV. Each energy had a search for lower electronic states. rev-vdW-DF2's also tested for a magnet, and the other methods have spin only where it found one. Wavenumbers are with the slab held still, so by the reduced mass the stretch of a bond to one of its atoms is too low, by up to about half where that atom is much the lighter. Reactants and products are each at their lowest found, and apart, from runs that aren't among those timed here. Atoms count as bonded within 1.22 times the sum of their covalent radii plus 0.1 Å, and hollows of different stacking aren't told apart.", "search": "The learned potential PET-MAD began 18 scans and 40 guesses with the bonds half made, and refined the lowest, which it also tried at 24 other places. Another learned potential climbed from 32 copies of the lowest tops. A second search began from a low pose of Al(iPr-amd)I* that DFT had relaxed, and DFT also tried pulling that apart. DFT tried 3 of the lowest paths, and a lower one may exist. Moves between sites and conformers are taken to be faster than the step. One calculator jumped between all these structures, which is the likely cause of any warning on its trajectory's energy.", "known_errors": ["Against 15 barriers of small molecules on Ru, Rh, Ir and NiAl, derived from measurements (three are those of functionals that match molecular beams, one of them RPBE), the mean absolute error was 0.41 eV (46% of the mean size) in rev-vdW-DF2, 0.50 (55%) in r²SCAN+rVV10, 0.35 (39%) in optB88-vdW and 0.16 (18%) in RPBE. On average rev-vdW-DF2 put the 7 from the gas 0.56 eV (77%) too low, the 5 splittings on the surface 0.29 eV (31%) too low and the 3 recombinations 0.28 eV (22%) too high. In rev-vdW-DF2, 29 differences between them of over 0.2 eV (0.87 on average) were 58% off, and 86% had the right sign. So rev-vdW-DF2 missed our pass mark (0.2 eV and 25%, with differences under 50% off and 85% right in sign). RPBE met it. Trends between faces are barely tested. No measured case had a halogen, a precursor or a large ligand, or was on Mo or a silicide.", "In all 26 whole reactions that were checked against tabulated enthalpies (of metal halides, carbonyls and RuO₄), all four methods put the way from the gaseous precursor to the film too far uphill, by a mean 1.6 to 1.9 eV a molecule (47% to 57% of the mean size). Their spread doesn't show this error, and how it's shared among the steps is unknown.", "A random 162 steps were searched again on PET-MAD alone, about three times as hard and from another seed. In rev-vdW-DF2 its top was over 0.1 eV lower (about 14% of a typical barrier) in 24, and that much higher in 11. Only 10 of the lower ones were converged saddles that lead to the products, and those were at most 0.5 eV lower.", "As a test of the program alone, VASP made r²SCAN+rVV10 single points on the same structures for 1099 steps of smaller fragments without spin. Its barriers differed from our DFT code's by a mean 0.004 eV (0.6% of their mean size), and by at most 0.03."], "outcome": "On the lowest proposed path DFT found no saddle, and its start relaxed straight to the products. The top is no stationary point: DFT relaxed it with its reacting coordinates held where PET-MAD's path was highest, and with springs on any other bond within the adsorbate that was about to part.", "top_above_the_reactants_eV": {"r²SCAN+rVV10": 0.44, "optB88-vdW": 0.37, "RPBE": 0.38}, "reaction_energy_eV": {"rev-vdW-DF2": -0.23, "r²SCAN+rVV10": -0.23, "optB88-vdW": -0.13, "RPBE": -0.12, "range": "0.11 eV, 62% of their mean size (0.10 eV without RPBE)", "signs": "agree"}, "rates": {"about": "By transition-state theory, at kT/h over the highest in free energy of the top and the two sides, with no tunnelling, diffusion or count of equivalent paths. Where two fragments meet, a constant is per site, and is to be multiplied by both coverages. The adsorbate's atoms vibrate harmonically on a rigid slab, with imaginary modes and those under 50 cm⁻¹ raised to that, which understates the entropy of what is loosely bound.", "°C": [200, 300, 400], "forward": {"rev-vdW-DF2_zero_point_change_to_the_top_eV": -0.01, "rev-vdW-DF2_prefactor_over_the_top_at_300_°C_per_s": "2.9e+12", "log10_rate_constant_per_s": {"rev-vdW-DF2": [8.9, 9.6, 10.0], "r²SCAN+rVV10": [7.9, 8.7, 9.3], "optB88-vdW": [8.6, 9.3, 9.8], "RPBE": [8.6, 9.3, 9.8], "range": [1.0, 0.9, 0.7], "range_without_RPBE": [1.0, 0.9, 0.7]}}, "backward": {"rev-vdW-DF2_zero_point_change_to_the_top_eV": 0.01, "rev-vdW-DF2_prefactor_over_the_top_at_300_°C_per_s": "1.1e+12", "log10_rate_constant_per_s": {"rev-vdW-DF2": [5.9, 7.0, 7.8], "r²SCAN+rVV10": [4.9, 6.1, 7.0], "optB88-vdW": [6.6, 7.6, 8.2], "RPBE": [6.7, 7.6, 8.3], "range": [1.8, 1.5, 1.3], "range_without_RPBE": [1.7, 1.5, 1.2]}}}, "in_rev-vdW-DF2": {"apart": {"Al(iPr-amd)I*": "Al to 3 Al; C to 1 Al; N to 1 Al (×2)", "Al(iPr-amd)*": "Al to 4 Al; C to 1 Al; N to 1 Al; N to 2 Al", "I*": "I to 2 Al"}, "along_the_path": {"top": {"eV_against_the_top_on_the_structures_mesh": 0.0, "parting_Al1–I29_Å": 3.38, "bonded": "Al to 3 Al; C to 1 Al; N to 1 Al (×2); I to 1 Al"}, "after": {"eV_against_the_top_on_the_structures_mesh": -0.02, "parting_Al1–I29_Å": 3.61, "bonded": "Al to 3 Al; C to 1 Al; N to 1 Al (×2); I to 1 Al"}}, "at_the_top": {"bonds_to_the_slab_Å": {"Al1–Al(s)": [2.43, 2.95, 3.05], "C6–Al(s)": [2.08], "N7–Al(s)": [2.03], "N18–Al(s)": [2.05], "I29–Al(s)": [2.7]}, "own_bonds_Å": {"Al1–C6": 2.49, "C2–C6": 1.52, "Al1–N7": 1.98, "C6–N7": 1.55, "N7–C8": 1.51, "C8–C10": 1.53, "C8–C14": 1.53, "Al1–N18": 1.94, "C6–N18": 1.56, "N18–C19": 1.51, "C19–C21": 1.53, "C19–C25": 1.53}, "bader_charge_e": -2.35, "bader_charges_e": {"Al1": 0.87, "C2": 0.02, "C6": -0.08, "N7": -1.47, "C8": 0.31, "C10": 0.01, "C14": 0.01, "N18": -1.48, "C19": 0.31, "C21": 0.01, "C25": 0.01, "I29": -0.71}, "work_function_eV": {"clean": 4.24, "with_it": 3.47}, "largest_move_of_a_slab_atom_Å": 0.24, "wavenumbers_cm-1": "8 40 64 76 86 99 105 122 127 145 164 197 202 209 221 239 264 268 283 289 301 324 339 390 404 409 415 445 517 569 605 668 692 716 806 823 884 891 916 917 919 941 1031 1042 1085 1095 1103 1105 1116 1134 1150 1292 1299 1339 1341 1348 1353 1361 1362 1368 1405 1411 1416 1417 1432 1434 1436 1448 1453 1456 2857 2878 2890 2895 2898 2914 2922 2976 2979 2981 2983 2994 3008 3019 3021 3024 3032", "structure_Å": "Al1 0.00 0.00 2.04; C2 3.60 -0.13 2.99; H3 4.26 0.74 2.85; H4 4.22 -1.02 2.82; H5 3.26 -0.14 4.04; C6 2.49 -0.09 1.95; N7 1.50 -1.28 1.99; C8 1.46 -2.34 3.07; H9 0.72 -3.06 2.66; C10 0.88 -1.84 4.40; H11 -0.10 -1.34 4.26; H12 0.70 -2.70 5.07; H13 1.55 -1.15 4.92; C14 2.74 -3.13 3.33; H15 2.48 -4.11 3.76; H16 3.30 -3.32 2.40; H17 3.42 -2.63 4.03; N18 1.56 1.16 2.02; C19 1.62 2.23 3.09; H20 0.90 2.97 2.72; C21 1.11 1.77 4.46; H22 0.97 2.64 5.11; H23 0.12 1.27 4.38; H24 1.81 1.08 4.95; C25 2.95 2.96 3.27; H26 3.64 2.44 3.95; H27 2.76 3.96 3.68; H28 3.48 3.09 2.31; I29 -2.32 2.40 2.60; Al(s) 1.25 1.85 0.11; Al(s) -0.93 -0.10 -0.20; Al(s) 1.25 -2.00 0.11; Al(s) 3.30 -0.08 0.03; Al(s) -2.84 1.96 -0.01"}}, "notes": ["Whatever has over nine atoms other than H is in a wider cell than the rest. Each energy is taken against its own cell's clean slab."], "run_times": ["a search for a fragment's poses with the learned potential PET-MAD (155 atoms): 2,503 s on 16 vCPUs (Intel Xeon).", "a search for a step's saddles with the learned potential PET-MAD, 2 runs (155 atoms): 2,213 to 2,662 s each on 16 vCPUs (Intel Xeon).", "rev-vdW-DF2 search for a saddle and its ends in our DFT code, with the learned potential PET-MAD choosing the steps, 4 runs (155 atoms): 1,118 to 2,270 s each on 16 vCPUs (AMD EPYC, Intel Xeon).", "rev-vdW-DF2 relaxation of a slab in our DFT code (126 atoms): 69 s on 16 vCPUs (Intel Xeon).", "rev-vdW-DF2 single point on a slab in our DFT code, with a search for lower electronic states, 3 runs (126 to 155 atoms): 41 to 1,375 s each on 16 vCPUs (AMD EPYC, Intel Xeon).", "r²SCAN+rVV10 single point on a slab in our DFT code, with a search for lower electronic states, 2 runs (126 to 155 atoms): 311 to 1,501 s each on 16 vCPUs (Intel Xeon).", "optB88-vdW single point on a slab in our DFT code, with a search for lower electronic states, 2 runs (126 to 155 atoms): 76 to 259 s each on 16 vCPUs (AMD EPYC, Intel Xeon).", "RPBE single point on a slab in our DFT code, with a search for lower electronic states, 2 runs (126 to 155 atoms): 74 to 196 s each on 16 vCPUs (AMD EPYC, Intel Xeon).", "searches for saddles and their ends with a learned potential, and not DFT (155 atoms): 20 s on one shared H100.", "rev-vdW-DF2 force constants of an adsorbate by finite differences in our DFT code, 5 runs (155 atoms): 1,248 to 3,141 s each on 16 vCPUs (Intel Xeon)."]}